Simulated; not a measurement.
{"property": "capture of carriers at a defect's level", "host": "monoclinic HfO₂", "formula": "HfO2", "space_group": "P2_1/c", "defect": "Lu on a site of Hf next to Mg on a site of Hf", "symbol": "Lu_Hf–Mg_Hf", "level": "(-2/-3)", "method": "Every value is calculated by DFT, and not measured, in our plane-wave PAW DFT code. Each is under its method's name: the screened hybrid HSE06; DD-r²SCAN, which is r²SCAN with a share of 1/ε∞ = 0.22 of unscreened exact exchange; the middle-range hybrid HISS; or plain r²SCAN, whose gap is too narrow. The cell has 144 sites, on r²SCAN's lattice, with one mean-value k-point and smooth cutoffs centred on 510 eV (HSE06 and HISS) and 540 eV (DD-r²SCAN and r²SCAN). Each charge's start came from a search of many sites, shapes and spins in r²SCAN and HSE06, on an earlier build. HSE06 relaxed those starts. To find two states that a downhill path joins, one charge's structure is then given the other charge and relaxed. Each method relaxed both states at those spins, and followed each along the line through the minima, with closed shells kept unpolarised. Lower electronic states were searched for at both minima's structures, and not at the other points. The points take a looser SCF tolerance than the default, which moved a test's energy by under 0.2 meV. Where the carrier leaves its orbital on the defect, the difference of the two curves is extended as a straight line. Levels have Kumagai and Oba's correction (Phys. Rev. B 89, 195205), and count from that method's own band edges. The ions beyond the cell are added, as a second vibration that a point charge displaces, to the relaxation energies, Huang–Rhys factors, light, barriers and cross-sections. Cross-sections follow Alkauskas, Yan and Van de Walle (Phys. Rev. B 90, 075202), on each method's anharmonic curves. All take HSE06's electron–phonon coupling with the bands within 26 meV of the edge, uncorrected for the cell's charge, and a point charge's Sommerfeld factor at HSE06's harmonic mean mass. That analysis is by our own code. There is no spin–orbit coupling, dispersion term, vibrational entropy or narrowing of the gap by vibrations.", "lab_check": {"result": "This kind missed most of the marks that were set before it was compared with measurements. Only its levels passed. The figures are HSE06's, mostly for Si, Ge and GaN, and no gate oxide or silicon nitride was checked.", "levels": "Passed in HSE06 and DD-r²SCAN, and missed in the other two. 55 of 57 were found, and missed by 0.13 eV on average (10% of the gap), and by up to 0.67. DD-r²SCAN's missed by 0.13, HISS's by 0.18 and r²SCAN's by 0.28. Differences within a host missed by 0.14 eV, which is 90% of their mean size, though those over 0.2 eV had the right sign in 93% of pairs. The only three in oxides (Ga₂O₃ and ZnO) were all about 0.4 eV too shallow (34 to 71% of their depth). HSE06's gaps of GaN and AlN are 8% too narrow, and the other hybrids' 5 to 16% too wide. Oxides' gaps may be further off.", "relaxation_energies": "Missed. 20 were too large by 0.17 eV on average (53% of the measured mean), as an offset and not a factor, and the other hybrids' were larger still. In GaN about 0.07 eV of that comes from how the measured ones are defined. Changes within a host were good to 28%, and those over 0.1 eV had the right sign in 96% of pairs. Ten phonon energies were 37% too low, largely as they leave out the ions beyond the cell.", "light": "Missed. All 16 energies were too low, by 0.45 eV on average (17%; DD-r²SCAN's missed by 12% and HISS's by 11%) and by up to 1.3 in ZnO, though changes over 0.2 eV within a host all had the right sign. Ten widths in GaN were within 11% on average, but their order was unreliable.", "cross_sections": "Missed badly. 30 of 44 got a value. The 16 that release under three times their relaxation energy were off by a median factor of 10, and by up to 10⁵. The other 14 were off by a median factor of about 6,000, and by up to 10¹⁰ or more, nearly all too low, as were all 7 at attractive centres.", "barriers": "Missed. The cross-sections' own had a value for only 11, which missed by 0.02 eV on average, or as much as their size. Of the 16 classical barriers on the curves, 8 were under 0.1 eV, and the rest were 0.12 to 2.3 eV. So a high barrier or a small cross-section here doesn't show that the real capture is slow."}, "known_error": "A random sample, of 69 levels of 25 defects, was repeated in HSE06 in a cell about twice as large, at one k-point. In gaps over 2 eV the levels moved by 0.3% of the gap on average, the relaxation energies by 1.5% of their mean and the barriers by 5% of theirs. In narrower gaps those were 1.3%, 7% and 27%, the last mostly in a few cases. Cross-sections typically moved under twofold, but at worst by over 10⁵ (in Ge). By the later, fuller set of those repeats, about one in nine distances between the minima, and one in seven Huang–Rhys factors, moved by 10% or more. Searching 26 crossings in all coordinates changed their barriers by about 20% of their mean, and lowered 5 by over 0.1 eV. In a small cell, VASP's HSE06 repeated 172 sums of the two relaxation energies to 0.3% of their mean in the wider gaps, and to 0.5% in the narrower. In one more it ended in another electronic state, and was 55% higher. A barrier that rests on an extended curve is rough. Searching 61 defects again, with three times the random moves, found a lower state at 7 of their 183 stable charges (4%).", "definitions": "Q is the mass-weighted distance along the straight line from the higher charge's minimum (x = 0) to the lower's (x = 1). A charge's relaxation energy is its energy at the other's structure above its own minimum. Its phonon energy is from the cell's curvature along Q about that minimum, and its Huang–Rhys factor counts the phonons in its relaxation. A barrier on the curves is the least classical energy at which the two states meet, with the carrier at its band's edge. Tunnelling or a crossing off the line can make a real activation energy far lower, and a repulsive centre's field adds to it. Marcus's is (released − λ)²/4λ, for the mean relaxation energy λ, where the two are within twofold. A capture is inverted if it releases more than the final charge's relaxation energy. Light's energies are vertical ones, between the level and that band's edge. They're given where they lie in the gap and both charges keep the carrier on the defect, and don't show that it glows. A width is at half height, for a Gaussian. It takes one vibration along the line for all those in the cell, and so is narrower than they would give wherever soft and stiff ones both take part. A cross-section is for direct capture by many phonons alone, into one final structure, and is the coefficient over √(3kT/m), with the density-of-states mass. It leaves out capture through excited or hydrogen-like states, other vibrations, Auger capture and light, so a real one can be far larger. The carrier is taken to be in its band, though many oxides trap holes by themselves. A host's atom between the sites, with an empty site beside it, has sometimes just swung aside by about 1 Å, with its bonds whole. A small v is a vacancy.", "notes_with_values_in_HSE06_unless_they_name_another_method": ["In this host HSE06 traps a hole with no defect, about 0.11 eV from its band's edge. So a defect binds one only by as much as its level is deeper than that.", "Some of these results are doubtful; see the notes after them."], "band_gap_eV": {"HSE06": 5.72, "DD-r²SCAN": 6.58, "HISS": 6.58, "r²SCAN": 4.59}, "level_above_valence_band_eV": {"HSE06": 1.21, "DD-r²SCAN": 1.72, "HISS": 1.79, "r²SCAN": 0.54}, "distance_between_the_minima_u½Å": {"HSE06": 3.14, "DD-r²SCAN": 3.24, "HISS": 3.29, "r²SCAN": 2.31}, "longest_move_of_an_atom_Å": {"HSE06": 0.17, "DD-r²SCAN": 0.17, "HISS": 0.18, "r²SCAN": 0.12}, "part_of_each_relaxation_energy_from_ions_beyond_the_cell_eV": 0.28, "states": [{"charge": -2, "net_spin_μB": 1, "structure_in_HSE06": "One Lu lies on a 7-fold site of Hf, with 7 O at 2.14 to 2.36 Å. One Mg lies on a 7-fold site of Hf, with 7 O at 2.01 to 2.60 Å. Those two atoms are 3.93 Å apart.", "relaxation_is_a_rough_one_from_an_extended_curve_in": "HSE06, DD-r²SCAN and r²SCAN", "relaxation_energy_eV": {"HSE06": 1.05, "DD-r²SCAN": 1.3, "HISS": 1.45, "r²SCAN": 0.52}, "phonon_energy_meV": {"HSE06": 28, "DD-r²SCAN": 29, "HISS": 30, "r²SCAN": 20}, "Huang_Rhys_factor": {"HSE06": 30.0, "DD-r²SCAN": 38.0, "HISS": 42.0, "r²SCAN": 15.0}}, {"charge": -3, "net_spin_μB": 0, "structure_in_HSE06": "One Lu lies on a 7-fold site of Hf, with 7 O at 2.14 to 2.34 Å. One Mg lies on a 7-fold site of Hf, with 7 O at 2.02 to 2.55 Å. Those two atoms are 3.95 Å apart.", "relaxation_energy_eV": {"HSE06": 1.39, "DD-r²SCAN": 1.47, "HISS": 1.56, "r²SCAN": 0.92}, "phonon_energy_meV": {"HSE06": 32, "DD-r²SCAN": 33, "HISS": 33, "r²SCAN": 33}, "Huang_Rhys_factor": {"HSE06": 38.0, "DD-r²SCAN": 40.0, "HISS": 42.0, "r²SCAN": 23.0}}], "electron_capture": {"reaction": "Lu_Hf–Mg_Hf(-2) + e⁻ → Lu_Hf–Mg_Hf(-3)", "centre": "repulsive", "energy_released_eV": {"HSE06": 4.51, "DD-r²SCAN": 4.86, "HISS": 4.79, "r²SCAN": 4.05}, "Marcus's_barrier_eV": {"HSE06": 2.22, "DD-r²SCAN": 2.18, "HISS": 1.8, "r²SCAN": "over 2.5"}, "emitted_light_eV": {"HSE06": 3.12, "DD-r²SCAN": 3.39, "HISS": 3.23, "r²SCAN": 3.13}, "its_width_at_0_K_eV": {"HSE06": 0.56, "DD-r²SCAN": 0.57, "HISS": 0.58, "r²SCAN": 0.55}, "absorbed_light_that_frees_the_carrier_eV": {"HISS": 6.23}, "doubts_on_the_cross_section": "In HSE06 the capture releases over three times its relaxation energy, where one vibration gives far too little, and other routes usually take over. The coupling along the line is very weak, as it is where symmetry forbids it, so other vibrations, or a band just past the edge, may carry the capture.", "direct_multiphonon_cross_section_at_300_K_cm²": {"HSE06": "under 1e-24", "DD-r²SCAN": "under 1e-24", "HISS": "under 1e-24", "r²SCAN": "under 1e-24"}, "in_HSE06": {"coupling_eV_per_u½Å": 0.0004, "coupling_taken_at": "Lu_Hf–Mg_Hf(-2)", "Sommerfeld_factor_at_300_K": 0.00016}}, "hole_capture": {"reaction": "Lu_Hf–Mg_Hf(-3) + h⁺ → Lu_Hf–Mg_Hf(-2)", "centre": "attractive", "energy_released_eV": {"HSE06": 1.21, "DD-r²SCAN": 1.72, "HISS": 1.79, "r²SCAN": 0.54}, "barrier_rests_on_an_extended_curve_in": "HSE06, DD-r²SCAN, HISS and r²SCAN", "barrier_on_the_curves_eV": {"HSE06": 0.01, "DD-r²SCAN": 0.04, "HISS": 0.02, "r²SCAN": 0.0}, "Marcus's_barrier_eV": {"HSE06": 0.0, "DD-r²SCAN": 0.02, "HISS": 0.01, "r²SCAN": 0.01}, "emitted_light_eV": {"HISS": 0.34}, "absorbed_light_that_frees_the_carrier_eV": {"HSE06": 2.6, "DD-r²SCAN": 3.19, "HISS": 3.35, "r²SCAN": 1.46}, "doubts_on_the_cross_section": "A value over 1.4e-14 cm² passes what s-wave scattering allows at 300 K, so it only shows that the capture is very fast.", "direct_multiphonon_cross_section_at_300_K_cm²": {"HSE06": 5.7e-12, "DD-r²SCAN": 2.2e-12, "HISS": 3.9e-12, "r²SCAN": 4.5e-12}, "its_range_among_the_hybrids_in_decades": 0.4, "in_HSE06": {"coupling_eV_per_u½Å": 0.06, "coupling_taken_at": "Lu_Hf–Mg_Hf(-2)", "Sommerfeld_factor_at_300_K": 45.0, "coefficient_at_300_K_cm³_per_s": 3.8e-05, "cross_section_cm²": {"150 K": 1.2e-11, "450 K": 3.6e-12}, "its_activation_energy_near_300_K_eV": -0.03}}, "agreement_between_methods": {"the_level_lies": {"in the gap's lower half": "HSE06, DD-r²SCAN, HISS and r²SCAN"}, "the_lower_barrier_on_the_curves_is": {"the hole's": "HSE06, DD-r²SCAN, HISS and r²SCAN"}, "the_electron's_capture_is": {"inverted": "HSE06, DD-r²SCAN, HISS and r²SCAN"}, "the_hole's_capture_is": {"inverted": "HSE06, DD-r²SCAN, HISS and r²SCAN"}, "range_of_λ_among_the_hybrids_as_percent_of_its_mean": 20}, "atoms_in_HSE06": {"orbital_that_takes_the_carrier": "By Löwdin's projections at x = 0.5 and one k-point, which can make like atoms differ, it has 65% on O6 (mostly p), 6% on O13 (mostly p) and 5% on O15 (mostly p), and 3% on the half of the atoms that is furthest from the defect.", "bonds_and_near_distances_that_change_most_Å_from_-2_to_-3": ["Hf2–O6 2.170 → 1.991", "Hf1–O6 2.234 → 2.065", "O4–Mg1 2.129 → 2.275", "Hf2–O14 2.182 → 2.302", "Hf2–O16 2.100 → 2.219", "O6–Mg1 2.170 → 2.075"], "columns": "atom | place at x = 0, in Å from the defect's middle | move to x = 1, in Å | moments at x = 0 and 1, in μB | Bader charges likewise", "nearest_atoms": ["Lu1 | 0.21 -1.40 -1.36 | 0.01 0.00 -0.01 | 0.00 0.00 | 2.23 2.23", "Mg1 | -0.21 1.40 1.36 | 0.08 0.11 -0.07 | 0.01 0.00 | 1.77 1.77", "O1 | 1.57 0.49 1.52 | 0.00 -0.03 0.02 | 0.02 0.00 | -1.39 -1.40", "O2 | -0.96 0.17 -0.17 | 0.02 0.01 -0.01 | 0.00 0.00 | -1.44 -1.44", "O3 | 0.57 2.25 3.15 | -0.01 -0.02 0.04 | 0.02 0.00 | -1.38 -1.38", "O4 | -1.33 -0.04 2.47 | 0.01 0.00 -0.01 | 0.00 0.00 | -1.43 -1.42", "O5 | 2.07 -0.37 -1.09 | 0.00 0.00 0.00 | 0.00 0.00 | -1.36 -1.37", "O6 | 0.99 2.99 0.51 | -0.04 0.10 -0.02 | 0.80 0.00 | -0.85 -1.40", "O7 | 1.43 -3.03 -2.13 | -0.01 -0.01 -0.01 | 0.00 0.00 | -1.36 -1.37", "O8 | -0.46 0.09 -2.86 | 0.00 0.00 -0.01 | 0.00 0.00 | -1.42 -1.42", "O9 | -1.81 2.68 2.23 | 0.00 0.01 0.01 | 0.00 0.00 | -1.44 -1.44", "O10 | 1.00 -2.13 0.59 | 0.01 -0.01 -0.01 | 0.00 0.00 | -1.37 -1.37", "O11 | -1.41 -2.62 -0.35 | 0.01 0.01 0.00 | 0.00 0.00 | -1.42 -1.42", "O12 | -0.95 -2.53 -3.07 | 0.01 0.01 0.00 | 0.00 0.00 | -1.42 -1.42", "Hf1 | 0.18 3.74 -1.43 | 0.04 -0.05 0.09 | 0.01 0.00 | 2.75 2.75", "O13 | 1.40 2.23 -2.06 | 0.02 -0.01 -0.07 | 0.04 0.00 | -1.35 -1.37", "O14 | 3.84 5.20 2.42 | -0.01 -0.01 0.01 | 0.00 0.00 | -1.41 -1.42", "Hf2 | 2.77 4.19 0.80 | -0.15 -0.07 -0.02 | 0.01 0.00 | 2.75 2.75", "O15 | 1.48 5.56 1.53 | 0.04 0.11 -0.01 | 0.04 0.00 | -1.35 -1.37", "O16 | 4.28 5.28 -0.18 | -0.02 -0.01 -0.01 | 0.00 0.00 | -1.41 -1.42"]}, "curves_in_HSE06": {"columns": "x | Q in u½Å | the cell's energy in eV above its own minimum, of Lu_Hf–Mg_Hf(-2) | of Lu_Hf–Mg_Hf(-3). Brackets mark a point that the curve leaves out, as one charge's electrons are changing their state there or before it, and a dash one that wasn't obtained.", "points": ["-1.62 | -5.07 | 2.605 | 6.778", "-1.19 | -3.74 | 1.402 | 4.859", "-0.78 | -2.46 | 0.603 | 3.304", "-0.39 | -1.22 | 0.147 | 2.064", "0.00 | 0.00 | 0.000 | 1.109", "0.25 | 0.78 | 0.058 | 0.639", "0.50 | 1.57 | 0.225 | 0.292", "0.75 | 2.35 | 0.459 | 0.075", "1.00 | 3.14 | (0.634) | 0.000", "1.34 | 4.22 | (0.837) | 0.153", "1.68 | 5.26 | (1.295) | 0.617", "2.00 | 6.28 | (2.080) | 1.419", "2.33 | 7.31 | – | 2.622"]}, "host_crystal": {"primitive_cell_Å": ["5.1136 0.0000 -0.0068", "0.0000 5.1816 0.0000", "-0.8647 0.0000 5.2237"], "supercell_matrix": [[-1, 2, -1], [1, 2, 1], [2, -1, -1]], "nearest_image_Å": 12.4, "means_over_directions_in_r²SCAN": {"optical_permittivity": 4.55, "static_permittivity": 17.6, "mean_longitudinal_optical_phonon_meV": 83}, "masses_of_one_band_and_valley_in_HSE06": {"electron": {"density_of_states": 1.6, "harmonic_mean": 1.3}, "hole": {"density_of_states": 3.1, "harmonic_mean": 2.7}}}, "notes_on_the_results": {"notes_with_values_in_HSE06_unless_they_name_another_method": ["This Lu_Hf–Mg_Hf(-2) lies 0.22 eV above the lowest that was found at that charge, and so is metastable. The level between the two charges' lowest states is at 1.43 eV from the valence band's edge.", "Lu_Hf–Mg_Hf(-2) is never the lowest charge (a negative U), by at least 0.22 eV: -1 and -3 are equal at 1.65 eV from the valence band's edge.", "In the search for starts this pair at -3 lay above its separated parts at every Fermi level, so there it isn't bound, and would last only while they can't move.", "In HISS the carrier changes its orbital on the defect between the minima. The curves keep to one orbital, so barriers beyond that change are less sure."]}, "run_times": ["HSE06 relaxation and search for lower electronic states in our DFT code, 4 runs (144 atoms): 30 to 57 s each on one H100.", "HSE06 in our DFT code: both charges' relaxations, the points of both curves, and the searches for lower electronic states (144 atoms): 255 s on one H100.", "HSE06 relaxation of the perfect supercell, and band edges in the primitive cell, in our DFT code (144 atoms): 19 s on one H200.", "HSE06 electron–phonon couplings with the band edges in our DFT code (144 atoms): 179 s on one H100.", "DD-r²SCAN in our DFT code: both charges' relaxations, the points of both curves, and the searches for lower electronic states (144 atoms): 324 s on one H100.", "DD-r²SCAN relaxation of the perfect supercell, and band edges in the primitive cell, in our DFT code (144 atoms): 17 s on one H200.", "HISS in our DFT code: both charges' relaxations, the points of both curves, and the searches for lower electronic states (144 atoms): 351 s on one H100.", "HISS relaxation of the perfect supercell, and band edges in the primitive cell, in our DFT code (144 atoms): 49 s on one H200.", "r²SCAN in our DFT code: both charges' relaxations, the points of both curves, and the searches for lower electronic states (144 atoms): 1,568 s on 32 vCPUs (AMD EPYC 9755).", "r²SCAN relaxation of the perfect supercell, and band edges in the primitive cell, in our DFT code (144 atoms): 20 s on 32 vCPUs (AMD EPYC)."]}